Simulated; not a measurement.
{"material": "amorphous Al₀.₈Si₀.₂O₁.₆ on InGaAs₂", "family": "amorphous insulators on silicon, germanium and other cubic channels", "design": {"channel": "InGaAs2", "host": "Al", "guest": "Si", "share": 0.2, "nitrogen": 0}, "what": "one periodic stack of amorphous Al₀.₈Si₀.₂O₁.₆ and InGaAs₂(001), with two interfaces", "formula": "Al52Ga24In24As40O116Si13", "method": "A stack is periodic, with two abrupt interfaces on InGaAs₂(001), and has no native oxide, interlayer, hydrogen or fixed charge. Both of the channel's faces end in Ga and In. The insulator has just enough extra anions to take the electrons of the faces' cut bonds. The channel is an unstrained, ordered cell of eight atoms, and not a random alloy. The insulator was melted and quenched between the faces by the learned potential PET-MAD, with every mass set to 25 u, under restraints that keep the channel whole, its back bonds free of anions, the anions apart and the film unpolarised. Then r²SCAN relaxed it for up to about eight steps at one k-point, with the channel's inner planes held, and lined up the two sides by the potentials at their atoms. The insulator's edges are medians over 6 cells of the glass alone, which PET-MAD quenched and r²SCAN relaxed. They are from PBE0 with 1/ε∞ of exact exchange, in one snapshot of PET-MAD's zero-point and 300 K vibrations. The channel's edges are HSE06's at r²SCAN's lattice, with the valence edge raised as spin–orbit coupling raises r²SCAN's. The code is our DFT code, but for the channel's lattice and spin–orbit shift and the glass's ε∞, which are VASP's.", "check_against_measurements": {"summary": "This method failed its check, against internal photoemission from one group on 12 channels and photoemission from seven groups on silicon. Between channels, a change in the insulator's conduction edge over the channel's valence edge was 0.68 eV off (root mean square), where 0.5 was allowed and predicting no change gives 0.70. A change of insulator was 0.69 eV off for electrons, against 0.64, and 0.87 for holes, against 0.92. Without silica, both were about twice as far off as predicting no change. Against internal photoemission, the conduction edges of insulators other than silica lay 0.5 eV too low on silicon, on average, and 0.5 eV too high on germanium. Barriers for holes were 0.7 eV too high on average, and Al₂O₃'s and HfO₂'s on silicon 0.9 to 2.3 eV too high. Nine of the alloy channels weren't compared, SiGe among them. The channel's gap, which the barrier for electrons subtracts, is unchecked, as are the density, the permittivity and the bonds.", "properties": {}}, "caveats": ["The potential feels no long-range field, and it sets where the ions near the interface end up, and so the interface's dipole. Melting eight pairs again in r²SCAN moved their mean barriers by up to 0.7 eV, and the standard errors leave that out.", "A stack has a gap if r²SCAN gives it over 0.3 eV at its one k-point. The others are averaged in, and the mean is unsound if they are the majority.", "By our own rule, a cell is partly crystallised if its cations' strongest Bragg peak is over half a perfect crystal's. Glassy ones have 0.15 to 0.4 of it, and some lie between.", "The hybrid's gaps of these glasses can miss those of real films by about 2 eV either way. Silica's is 9.9 eV against a measured 8.9 (Afanas'ev and Stesmans, 2000)."], "against_photoemission": "This very pair wasn't compared. In the check's Al₂O₃ on InGaAs₂, the insulator's conduction edge over the channel's valence edge is 0.27 eV below one group's measured value, and the barrier for holes is 1.33 eV above what follows from that group's gap of the insulator. This design may miss by another amount.", "this_stack": {"electron_barrier_ev": 3.264, "hole_barrier_ev": 3.748, "r2scan_gap_at_one_k_point_ev": 1.355}, "mean_of_all_stacks": {"electron_barrier_ev": 3.652, "hole_barrier_ev": 3.361, "percent_with_a_gap": 100.0}, "partly_crystallised": false, "strongest_bragg_peak_of_the_cations": 0.186, "mean_atom_of_the_channel_faces": {"bonds_to_insulator_anions": 2.312, "bonds_to_insulator_cations": 0.25, "bonds_along_the_face": 0.0, "share_with_under_four_bonds": 0.0}, "largest_force_left_ev_angstrom": 0.117, "quench_ps": 13.8, "structure_from_learned_potential": {"lattice_angstrom": [[11.782, 0.0, 0.0], [0.0, 11.782, 0.0], [0.0, 0.0, 32.249]], "sites_fractional": [["Ga", 0.0267, 0.0228, 0.4579], ["In", 0.2414, 0.2343, 0.4519], ["Ga", 0.9471, 0.4867, 0.4559], ["In", 0.2039, 0.7352, 0.4788], ["Ga", 0.5871, 0.0037, 0.4758], ["In", 0.76, 0.2517, 0.4515], ["Ga", 0.52, 0.5334, 0.4413], ["In", 0.7318, 0.7521, 0.4576], ["As", 0.1053, 0.3852, 0.4154], ["As", 0.3982, 0.119, 0.4148], ["As", 0.1238, 0.8699, 0.4171], ["As", 0.3738, 0.6489, 0.4102], ["As", 0.612, 0.3689, 0.4072], ["As", 0.8908, 0.1189, 0.4098], ["As", 0.6039, 0.8783, 0.4103], ["As", 0.8772, 0.6367, 0.4105], ["Ga", 0.0032, 0.2532, 0.3657], ["In", 0.2574, 0.0015, 0.3678], ["Ga", 0.0044, 0.7536, 0.3664], ["In", 0.2534, 0.5057, 0.367], ["Ga", 0.492, 0.2459, 0.3644], ["In", 0.7467, 0.9952, 0.3655], ["Ga", 0.4937, 0.7522, 0.3635], ["In", 0.7498, 0.5003, 0.3648], ["As", 0.1151, 0.125, 0.3197], ["As", 0.385, 0.375, 0.3197], ["As", 0.1151, 0.625, 0.3197], ["As", 0.385, 0.875, 0.3197], ["As", 0.6151, 0.125, 0.3197], ["As", 0.885, 0.375, 0.3197], ["As", 0.6151, 0.625, 0.3197], ["As", 0.885, 0.875, 0.3197], ["Ga", 0.0, 0.0, 0.274], ["In", 0.25, 0.25, 0.274], ["Ga", 0.0, 0.5, 0.274], ["In", 0.25, 0.75, 0.274], ["Ga", 0.5, 0.0, 0.274], ["In", 0.75, 0.25, 0.274], ["Ga", 0.5, 0.5, 0.274], ["In", 0.75, 0.75, 0.274], ["As", 0.1151, 0.375, 0.2283], ["As", 0.385, 0.125, 0.2283], ["As", 0.1151, 0.875, 0.2283], ["As", 0.385, 0.625, 0.2283], ["As", 0.6151, 0.375, 0.2283], ["As", 0.885, 0.125, 0.2283], ["As", 0.6151, 0.875, 0.2283], ["As", 0.885, 0.625, 0.2283], ["Ga", 0.0, 0.25, 0.1827], ["In", 0.25, 0.0, 0.1827], ["Ga", 0.0, 0.75, 0.1827], ["In", 0.25, 0.5, 0.1827], ["Ga", 0.5, 0.25, 0.1827], ["In", 0.75, 0.0, 0.1827], ["Ga", 0.5, 0.75, 0.1827], ["In", 0.75, 0.5, 0.1827], ["As", 0.1151, 0.125, 0.137], ["As", 0.385, 0.375, 0.137], ["As", 0.1151, 0.625, 0.137], ["As", 0.385, 0.875, 0.137], ["As", 0.6151, 0.125, 0.137], ["As", 0.885, 0.375, 0.137], ["As", 0.6151, 0.625, 0.137], ["As", 0.885, 0.875, 0.137], ["Ga", 0.9877, 0.0121, 0.092], ["In", 0.2439, 0.2557, 0.09], ["Ga", 1.0, 0.5066, 0.0929], ["In", 0.2442, 0.7528, 0.0909], ["Ga", 0.4969, 0.0057, 0.0929], ["In", 0.7463, 0.2535, 0.0918], ["Ga", 0.4927, 0.5061, 0.0943], ["In", 0.7446, 0.7614, 0.0893], ["As", 0.1188, 0.395, 0.0466], ["As", 0.3939, 0.1414, 0.0432], ["As", 0.117, 0.9015, 0.0489], ["As", 0.3809, 0.622, 0.0484], ["As", 0.6102, 0.3877, 0.0495], ["As", 0.8793, 0.1428, 0.0412], ["As", 0.6111, 0.9, 0.045], ["As", 0.9008, 0.6445, 0.0477], ["Ga", 0.9827, 0.3005, 0.0022], ["In", 0.277, 0.9972, 0.0018], ["Ga", 0.0011, 0.794, 0.001], ["In", 0.269, 0.4922, 0.9947], ["Ga", 0.4994, 0.2839, 0.9978], ["In", 0.7081, 0.0656, 0.9969], ["Ga", 0.4878, 0.7644, 0.0082], ["In", 0.7607, 0.5101, 0.0129], ["O", 0.1026, 0.9104, 0.8807], ["Al", 0.5711, 0.0267, 0.8445], ["Al", 0.3132, 0.9644, 0.8842], ["O", 0.5632, 0.1599, 0.6354], ["O", 0.8634, 0.5361, 0.8932], ["O", 0.8561, 0.9105, 0.8934], ["Al", 0.7537, 0.1411, 0.5343], ["O", 0.3826, 0.2219, 0.5098], ["Al", 0.7569, 0.4311, 0.759], ["Al", 0.8841, 0.7422, 0.6284], ["Si", 0.1196, 0.9902, 0.5417], ["O", 0.909, 0.3435, 0.8323], ["O", 0.9361, 0.7133, 0.7588], ["Si", 0.4152, 0.8293, 0.8333], ["O", 0.7575, 0.7982, 0.5992], ["O", 0.1789, 0.5408, 0.7785], ["O", 0.3971, 0.0229, 0.7322], ["O", 0.7237, 0.7597, 0.9109], ["O", 0.5336, 0.3917, 0.6124], ["O", 0.2059, 0.2486, 0.8135], ["Si", 0.6192, 0.2379, 0.9112], ["O", 0.6756, 0.2932, 0.6771], ["O", 0.5915, 0.4132, 0.5302], ["O", 0.7744, 0.2867, 0.7654], ["Al", 0.1586, 0.733, 0.6786], ["O", 0.3933, 0.3688, 0.9685], ["Al", 0.7965, 0.0792, 0.6068], ["O", 0.2154, 0.6722, 0.6034], ["O", 0.3863, 0.5265, 0.7408], ["O", 0.3334, 0.1777, 0.6683], ["O", 0.3537, 0.0787, 0.5856], ["Al", 0.239, 0.5083, 0.7331], ["O", 0.1867, 0.5789, 0.6848], ["O", 0.5674, 0.5829, 0.8874], ["Al", 0.8798, 0.9844, 0.6702], ["O", 0.8659, 0.3891, 0.9823], ["Si", 0.0413, 0.8043, 0.7636], ["O", 0.4423, 0.6327, 0.5642], ["O", 0.3751, 0.5645, 0.636], ["O", 0.0165, 0.9597, 0.5103], ["Al", 0.005, 0.1367, 0.9266], ["O", 0.7072, 0.963, 0.9472], ["O", 0.3683, 0.7312, 0.503], ["O", 0.2567, 0.2932, 0.8952], ["Si", 0.5149, 0.076, 0.7477], ["O", 0.0869, 0.1846, 0.8822], ["O", 0.3567, 0.5009, 0.8887], ["Al", 0.7526, 0.4856, 0.6715], ["O", 0.4036, 0.9755, 0.6532], ["Si", 0.7939, 0.8628, 0.9364], ["Al", 0.2828, 0.9462, 0.611], ["O", 0.6363, 0.1213, 0.883], ["Si", 0.5692, 0.7726, 0.7606], ["Al", 0.2851, 0.0561, 0.6963], ["Al", 0.9488, 0.6822, 0.5286], ["Al", 0.7876, 0.0466, 0.8752], ["O", 0.2178, 0.349, 0.7267], ["O", 0.1014, 0.7621, 0.8076], ["O", 0.9553, 0.6992, 0.5823], ["O", 0.2354, 0.0011, 0.9374], ["O", 0.8814, 0.1966, 0.5173], ["Al", 0.3795, 0.3629, 0.9127], ["O", 0.829, 0.7359, 0.828], ["O", 0.4319, 0.3714, 0.6871], ["O", 0.4175, 0.6987, 0.847], ["Al", 0.651, 0.2956, 0.6204], ["O", 0.1066, 0.4553, 0.8723], ["Si", 0.214, 0.2003, 0.8598], ["O", 0.8628, 0.1367, 0.9115], ["O", 0.8158, 0.6037, 0.6368], ["O", 0.2932, 0.8219, 0.9012], ["O", 0.4196, 0.474, 0.4803], ["O", 0.632, 0.5876, 0.5932], ["O", 0.4646, 0.9319, 0.8653], ["Al", 0.0974, 0.7566, 0.587], ["O", 0.2654, 0.6243, 0.9488], ["O", 0.1688, 0.4444, 0.9445], ["Al", 0.6436, 0.1445, 0.6842], ["O", 0.8097, 0.8576, 0.6809], ["Si", 0.8713, 0.6424, 0.7962], ["O", 0.7749, 0.5508, 0.7889], ["O", 0.4655, 0.4963, 0.819], ["O", 0.1307, 0.7919, 0.7263], ["O", 0.607, 0.2033, 0.9626], ["Al", 0.5651, 0.3453, 0.7114], ["Al", 0.617, 0.7393, 0.5972], ["O", 0.5084, 0.7568, 0.6331], ["Al", 0.8594, 0.2577, 0.8752], ["O", 0.0832, 0.1082, 0.5652], ["O", 0.1206, 0.8099, 0.9572], ["O", 0.0538, 0.2345, 0.6318], ["O", 0.8254, 0.754, 0.5151], ["O", 0.7586, 0.0072, 0.5612], ["Al", 0.7107, 0.4876, 0.5063], ["Al", 0.6908, 0.8815, 0.7129], ["O", 0.0949, 0.1609, 0.4792], ["O", 0.7618, 0.076, 0.66], ["Al", 0.1072, 0.4861, 0.5375], ["O", 0.0928, 0.3317, 0.5452], ["O", 0.9742, 0.5699, 0.8196], ["Si", 0.7621, 0.5357, 0.5955], ["O", 0.0373, 0.769, 0.6451], ["O", 0.0671, 0.2379, 0.9598], ["O", 0.6546, 0.1473, 0.4933], ["O", 0.8358, 0.1442, 0.836], ["O", 0.1764, 0.6553, 0.8664], ["Al", 0.3636, 0.0812, 0.5299], ["O", 0.5571, 0.642, 0.7685], ["O", 0.7363, 0.2067, 0.5857], ["O", 0.4873, 0.843, 0.7912], ["O", 0.0063, 0.9371, 0.7672], ["Al", 0.7666, 0.8201, 0.8609], ["O", 0.5042, 0.2985, 0.8985], ["O", 0.6267, 0.0194, 0.7188], ["Al", 0.2725, 0.7675, 0.9499], ["Al", 0.3598, 0.5739, 0.5207], ["Al", 0.8232, 0.4343, 0.929], ["O", 0.7996, 0.5317, 0.5484], ["O", 0.537, 0.0788, 0.7962], ["Al", 0.8831, 0.2365, 0.7946], ["O", 0.1467, 0.9049, 0.582], ["O", 0.9466, 0.3458, 0.908], ["O", 0.2988, 0.096, 0.8631], ["O", 0.3625, 0.8431, 0.5814], ["O", 0.7126, 0.5222, 0.9523], ["O", 0.6069, 0.5051, 0.6813], ["O", 0.0177, 0.0057, 0.9506], ["Al", 0.5133, 0.4949, 0.5725], ["Al", 0.4824, 0.4791, 0.6547], ["O", 0.6412, 0.5934, 0.4757], ["O", 0.1062, 0.4899, 0.5936], ["O", 0.2998, 0.7871, 0.6625], ["Al", 0.2954, 0.3152, 0.6804], ["O", 0.7076, 0.9149, 0.4912], ["Al", 0.4393, 0.8374, 0.6716], ["O", 0.4654, 0.9759, 0.5132], ["O", 0.542, 0.8138, 0.7113], ["O", 0.2341, 0.3796, 0.6371], ["Al", 0.1774, 0.8021, 0.8546], ["Al", 0.0276, 0.204, 0.5265], ["O", 0.0111, 0.1925, 0.7679], ["Al", 0.4446, 0.8305, 0.5349], ["Al", 0.4461, 0.3575, 0.5145], ["Al", 0.1173, 0.6076, 0.818], ["O", 0.9918, 0.545, 0.5081], ["O", 0.7322, 0.3165, 0.9028], ["O", 0.3547, 0.8373, 0.9879], ["Si", 0.494, 0.5209, 0.7708], ["O", 0.828, 0.4685, 0.7142], ["O", 0.3803, 0.4376, 0.5535], ["O", 0.5393, 0.1987, 0.7251], ["O", 0.5902, 0.4243, 0.7571], ["O", 0.8128, 0.4129, 0.4757], ["O", 0.2883, 0.8796, 0.8295], ["Al", 0.9567, 0.4662, 0.8606], ["O", 0.9305, 0.0154, 0.619], ["O", 0.2395, 0.006, 0.5175], ["Al", 0.6408, 0.6366, 0.9292], ["O", 0.5904, 0.8097, 0.5502], ["O", 0.5622, 0.6947, 0.9686], ["O", 0.1915, 0.0152, 0.6508], ["O", 0.6953, 0.9447, 0.8463], ["Al", 0.368, 0.7037, 0.6088], ["O", 0.1855, 0.1114, 0.7338], ["Al", 0.1163, 0.3392, 0.6034], ["Al", 0.7389, 0.8623, 0.5424], ["Al", 0.1603, 0.2431, 0.7629], ["Si", 0.4556, 0.5706, 0.861], ["Al", 0.2205, 0.5341, 0.6309], ["Al", 0.0431, 0.0605, 0.7419], ["Al", 0.103, 0.3389, 0.9136], ["Al", 0.2064, 0.5449, 0.9033], ["O", 0.6965, 0.8196, 0.7613], ["Si", 0.1132, 0.9301, 0.9295], ["O", 0.0888, 0.7445, 0.5284], ["O", 0.2151, 0.5575, 0.5107], ["O", 0.7572, 0.4147, 0.6198], ["O", 0.8695, 0.8173, 0.9737], ["Al", 0.4258, 0.1146, 0.6314], ["O", 0.9936, 0.0544, 0.6911], ["Al", 0.0602, 0.0886, 0.6363]]}, "structure_after_r2scan": {"lattice_angstrom": [[11.782, 0.0, 0.0], [0.0, 11.782, 0.0], [0.0, 0.0, 32.249]], "sites_fractional": [["Ga", 0.0264, 0.0079, 0.456], ["In", 0.2398, 0.224, 0.4506], ["Ga", 0.9476, 0.4749, 0.4556], ["In", 0.2034, 0.7202, 0.4785], ["Ga", 0.588, 0.9854, 0.4756], ["In", 0.761, 0.238, 0.4522], ["Ga", 0.519, 0.5206, 0.4405], ["In", 0.7305, 0.7377, 0.4569], ["As", 0.105, 0.3766, 0.4153], ["As", 0.3977, 0.1136, 0.4134], ["As", 0.1245, 0.8584, 0.416], ["As", 0.3746, 0.6424, 0.4107], ["As", 0.6137, 0.3582, 0.407], ["As", 0.8909, 0.1107, 0.4088], ["As", 0.6038, 0.8682, 0.4096], ["As", 0.8804, 0.6291, 0.4106], ["Ga", 0.0004, 0.249, 0.3656], ["In", 0.2539, 0.9971, 0.3679], ["Ga", 0.0024, 0.7502, 0.3659], ["In", 0.2508, 0.5023, 0.3675], ["Ga", 0.4892, 0.2426, 0.3638], ["In", 0.7436, 0.9912, 0.3656], ["Ga", 0.4903, 0.7474, 0.363], ["In", 0.7477, 0.4966, 0.3654], ["As", 0.1151, 0.125, 0.3197], ["As", 0.385, 0.375, 0.3197], ["As", 0.1151, 0.625, 0.3197], ["As", 0.385, 0.875, 0.3197], ["As", 0.6151, 0.125, 0.3197], ["As", 0.885, 0.375, 0.3197], ["As", 0.6151, 0.625, 0.3197], ["As", 0.885, 0.875, 0.3197], ["Ga", 0.0, 0.0, 0.274], ["In", 0.25, 0.25, 0.274], ["Ga", 0.0, 0.5, 0.274], ["In", 0.25, 0.75, 0.274], ["Ga", 0.5, 0.0, 0.274], ["In", 0.75, 0.25, 0.274], ["Ga", 0.5, 0.5, 0.274], ["In", 0.75, 0.75, 0.274], ["As", 0.1151, 0.375, 0.2283], ["As", 0.385, 0.125, 0.2283], ["As", 0.1151, 0.875, 0.2283], ["As", 0.385, 0.625, 0.2283], ["As", 0.6151, 0.375, 0.2283], ["As", 0.885, 0.125, 0.2283], ["As", 0.6151, 0.875, 0.2283], ["As", 0.885, 0.625, 0.2283], ["Ga", 0.0, 0.25, 0.1827], ["In", 0.25, 0.0, 0.1827], ["Ga", 0.0, 0.75, 0.1827], ["In", 0.25, 0.5, 0.1827], ["Ga", 0.5, 0.25, 0.1827], ["In", 0.75, 0.0, 0.1827], ["Ga", 0.5, 0.75, 0.1827], ["In", 0.75, 0.5, 0.1827], ["As", 0.1151, 0.125, 0.137], ["As", 0.385, 0.375, 0.137], ["As", 0.1151, 0.625, 0.137], ["As", 0.385, 0.875, 0.137], ["As", 0.6151, 0.125, 0.137], ["As", 0.885, 0.375, 0.137], ["As", 0.6151, 0.625, 0.137], ["As", 0.885, 0.875, 0.137], ["Ga", 0.9942, 0.0058, 0.0914], ["In", 0.2493, 0.2497, 0.0898], ["Ga", 0.0038, 0.5014, 0.0926], ["In", 0.2505, 0.7463, 0.0912], ["Ga", 0.5009, 0.0019, 0.0921], ["In", 0.7523, 0.2467, 0.0913], ["Ga", 0.498, 0.5001, 0.0939], ["In", 0.7509, 0.7544, 0.0893], ["As", 0.1223, 0.3867, 0.0461], ["As", 0.3974, 0.1321, 0.0419], ["As", 0.1238, 0.8926, 0.0478], ["As", 0.3832, 0.6121, 0.0477], ["As", 0.6139, 0.3781, 0.0488], ["As", 0.8847, 0.1313, 0.0406], ["As", 0.6149, 0.8898, 0.0445], ["As", 0.9047, 0.6355, 0.0463], ["Ga", 0.99, 0.2857, 0.0017], ["In", 0.286, 0.9809, 0.0005], ["Ga", 0.0127, 0.7789, 0.0006], ["In", 0.2766, 0.4752, 0.9937], ["Ga", 0.5077, 0.2694, 0.997], ["In", 0.7164, 0.0464, 0.9956], ["Ga", 0.4955, 0.75, 0.0079], ["In", 0.7673, 0.4958, 0.0119], ["O", 0.1154, 0.8912, 0.8792], ["Al", 0.5796, 0.004, 0.8436], ["Al", 0.3198, 0.942, 0.8822], ["O", 0.5665, 0.1329, 0.6332], ["O", 0.8685, 0.5142, 0.8925], ["O", 0.8706, 0.8861, 0.8909], ["Al", 0.7568, 0.1187, 0.5332], ["O", 0.3835, 0.2027, 0.5088], ["Al", 0.7639, 0.3997, 0.7573], ["Al", 0.883, 0.7211, 0.6289], ["Si", 0.119, 0.9707, 0.5398], ["O", 0.9146, 0.3196, 0.8316], ["O", 0.9409, 0.6857, 0.7587], ["Si", 0.4229, 0.806, 0.8309], ["O", 0.7564, 0.775, 0.5982], ["O", 0.1794, 0.5151, 0.7782], ["O", 0.4037, 0.9946, 0.7309], ["O", 0.7348, 0.74, 0.9106], ["O", 0.5353, 0.3662, 0.6103], ["O", 0.2131, 0.2257, 0.8126], ["Si", 0.6244, 0.2178, 0.9101], ["O", 0.6781, 0.2661, 0.675], ["O", 0.591, 0.3954, 0.5281], ["O", 0.7831, 0.256, 0.7643], ["Al", 0.1624, 0.7067, 0.6782], ["O", 0.4019, 0.3533, 0.967], ["Al", 0.8057, 0.0568, 0.6058], ["O", 0.2164, 0.6494, 0.6035], ["O", 0.3895, 0.4931, 0.7428], ["O", 0.3371, 0.1517, 0.6678], ["O", 0.3529, 0.0567, 0.5845], ["Al", 0.242, 0.4809, 0.7335], ["O", 0.1929, 0.5524, 0.6845], ["O", 0.5726, 0.569, 0.8879], ["Al", 0.8854, 0.9581, 0.6694], ["O", 0.8737, 0.3746, 0.9813], ["Si", 0.0464, 0.7759, 0.7636], ["O", 0.4426, 0.6117, 0.5627], ["O", 0.3797, 0.5388, 0.6338], ["O", 0.0179, 0.9391, 0.5076], ["Al", 0.0139, 0.1177, 0.9268], ["O", 0.7266, 0.9506, 0.9431], ["O", 0.368, 0.713, 0.5022], ["O", 0.2649, 0.2722, 0.8939], ["Si", 0.5217, 0.0482, 0.7462], ["O", 0.0954, 0.1632, 0.8819], ["O", 0.3638, 0.48, 0.8869], ["Al", 0.7556, 0.4607, 0.6701], ["O", 0.4059, 0.9507, 0.6514], ["Si", 0.8079, 0.8432, 0.9346], ["Al", 0.283, 0.9256, 0.6092], ["O", 0.641, 0.1006, 0.8822], ["Si", 0.5764, 0.7441, 0.7581], ["Al", 0.2907, 0.0293, 0.6957], ["Al", 0.9499, 0.6647, 0.5287], ["Al", 0.7936, 0.0231, 0.8775], ["O", 0.2204, 0.3221, 0.7257], ["O", 0.1066, 0.7361, 0.8075], ["O", 0.9555, 0.6813, 0.5824], ["O", 0.2476, 0.9811, 0.9354], ["O", 0.8807, 0.1796, 0.5143], ["Al", 0.3868, 0.3435, 0.9117], ["O", 0.8222, 0.7079, 0.8256], ["O", 0.435, 0.3448, 0.6857], ["O", 0.4229, 0.6746, 0.844], ["Al", 0.6534, 0.2711, 0.6188], ["O", 0.1134, 0.4348, 0.8707], ["Si", 0.2221, 0.1784, 0.8591], ["O", 0.8716, 0.1164, 0.912], ["O", 0.8155, 0.581, 0.6361], ["O", 0.3026, 0.7991, 0.8991], ["O", 0.4187, 0.4564, 0.4786], ["O", 0.6304, 0.565, 0.5927], ["O", 0.4718, 0.9084, 0.8631], ["Al", 0.0983, 0.7364, 0.5875], ["O", 0.2758, 0.6048, 0.9473], ["O", 0.177, 0.4247, 0.9431], ["Al", 0.6472, 0.1173, 0.682], ["O", 0.8157, 0.8286, 0.6773], ["Si", 0.874, 0.6148, 0.7956], ["O", 0.7822, 0.5197, 0.7867], ["O", 0.482, 0.4717, 0.8195], ["O", 0.1356, 0.7637, 0.7263], ["O", 0.6127, 0.1854, 0.9612], ["Al", 0.5687, 0.3188, 0.7098], ["Al", 0.6162, 0.7169, 0.5955], ["O", 0.5083, 0.7345, 0.6314], ["Al", 0.8659, 0.2348, 0.8751], ["O", 0.0823, 0.0902, 0.5612], ["O", 0.1318, 0.7915, 0.9562], ["O", 0.0619, 0.2092, 0.6313], ["O", 0.8266, 0.7351, 0.5144], ["O", 0.7679, 0.9854, 0.5603], ["Al", 0.7092, 0.473, 0.5051], ["Al", 0.6942, 0.8521, 0.7093], ["O", 0.094, 0.1466, 0.4759], ["O", 0.7665, 0.0484, 0.6586], ["Al", 0.108, 0.4668, 0.5372], ["O", 0.0936, 0.3124, 0.5438], ["O", 0.9774, 0.5473, 0.8202], ["Si", 0.761, 0.5146, 0.5947], ["O", 0.0405, 0.7459, 0.6453], ["O", 0.0748, 0.221, 0.9593], ["O", 0.6558, 0.128, 0.4929], ["O", 0.8421, 0.1193, 0.837], ["O", 0.1828, 0.6334, 0.8661], ["Al", 0.3625, 0.0618, 0.5286], ["O", 0.563, 0.6132, 0.7649], ["O", 0.7421, 0.1833, 0.585], ["O", 0.4976, 0.8163, 0.7892], ["O", 0.0099, 0.9088, 0.7666], ["Al", 0.776, 0.7978, 0.8601], ["O", 0.5105, 0.2791, 0.8965], ["O", 0.6316, 0.9909, 0.7163], ["Al", 0.2826, 0.7481, 0.9486], ["Al", 0.3592, 0.5547, 0.5194], ["Al", 0.8277, 0.4137, 0.9285], ["O", 0.7981, 0.5139, 0.5476], ["O", 0.5471, 0.0516, 0.7945], ["Al", 0.8896, 0.2092, 0.7953], ["O", 0.1461, 0.8864, 0.5809], ["O", 0.9538, 0.3253, 0.9068], ["O", 0.3073, 0.0738, 0.861], ["O", 0.3611, 0.8206, 0.5804], ["O", 0.716, 0.5004, 0.9513], ["O", 0.6095, 0.4766, 0.6801], ["O", 0.03, 0.9862, 0.9496], ["Al", 0.5116, 0.4731, 0.5716], ["Al", 0.4853, 0.4522, 0.6533], ["O", 0.6404, 0.5797, 0.4748], ["O", 0.1095, 0.4663, 0.5934], ["O", 0.3028, 0.7605, 0.6627], ["Al", 0.298, 0.2892, 0.6793], ["O", 0.7081, 0.8968, 0.4914], ["Al", 0.4406, 0.813, 0.6706], ["O", 0.4653, 0.957, 0.5126], ["O", 0.546, 0.7865, 0.7091], ["O", 0.2393, 0.3544, 0.6356], ["Al", 0.1868, 0.7792, 0.8534], ["Al", 0.0278, 0.1867, 0.5239], ["O", 0.0178, 0.1651, 0.7684], ["Al", 0.4446, 0.8112, 0.5341], ["Al", 0.4464, 0.3388, 0.5126], ["Al", 0.1216, 0.5805, 0.8191], ["O", 0.992, 0.5273, 0.5084], ["O", 0.7387, 0.2947, 0.9018], ["O", 0.3646, 0.8222, 0.9854], ["Si", 0.5017, 0.4918, 0.7705], ["O", 0.832, 0.4369, 0.712], ["O", 0.3797, 0.417, 0.5518], ["O", 0.5447, 0.1708, 0.7232], ["O", 0.5964, 0.3947, 0.7559], ["O", 0.8121, 0.4018, 0.4736], ["O", 0.2958, 0.8551, 0.8264], ["Al", 0.9618, 0.442, 0.8606], ["O", 0.9387, 0.9928, 0.619], ["O", 0.2397, 0.985, 0.5158], ["Al", 0.6494, 0.6193, 0.9295], ["O", 0.5903, 0.7895, 0.549], ["O", 0.5788, 0.6812, 0.9701], ["O", 0.1946, 0.9895, 0.651], ["O", 0.703, 0.9222, 0.8471], ["Al", 0.3689, 0.681, 0.6079], ["O", 0.1908, 0.084, 0.7335], ["Al", 0.1208, 0.315, 0.6021], ["Al", 0.7407, 0.8411, 0.5422], ["Al", 0.1656, 0.2166, 0.7623], ["Si", 0.464, 0.5499, 0.8603], ["Al", 0.224, 0.5094, 0.6303], ["Al", 0.0489, 0.0331, 0.7427], ["Al", 0.1108, 0.3187, 0.9128], ["Al", 0.2147, 0.5247, 0.9025], ["O", 0.7044, 0.7892, 0.7572], ["Si", 0.1248, 0.9109, 0.9282], ["O", 0.0901, 0.7255, 0.5286], ["O", 0.2145, 0.5386, 0.5096], ["O", 0.7579, 0.3923, 0.6181], ["O", 0.8821, 0.7999, 0.9722], ["Al", 0.4281, 0.09, 0.6302], ["O", 0.9962, 0.0298, 0.6919], ["Al", 0.0647, 0.0652, 0.6393]]}, "definitions": "The barrier for holes is the channel's valence edge less the insulator's, and that for electrons is the insulator's conduction edge less the channel's. By our own rule, the glass's valence edge passes over one filled level for every 20 anions, which in oxides usually puts it 0.2 to 0.7 eV under the highest, and with nitrogen can put it further. Its conduction edge passes over up to as many empty levels that are spread over fewer than ten atoms.", "run_times": ["r²SCAN and HSE06 on the channel's crystal in our DFT code (8 atoms): 279 s on 16 vCPUs (AMD EPYC).", "melt, quench and vibrations of the glass with PET-MAD, 6 runs (117 atoms): 1,820 to 1,961 s each on 4 vCPUs (AMD EPYC).", "r²SCAN relaxation of the glass in our DFT code, 6 runs (117 atoms): 81 to 266 s each on 16 vCPUs (AMD EPYC).", "levels of the glass in our DFT code, once with HSE06 and twice with dielectric-dependent PBE0, 6 runs (117 atoms): 115 to 319 s each on 16 vCPUs (AMD EPYC).", "melt and quench of the insulator on the channel with PET-MAD, 10 runs (269 atoms): 1,323 to 1,539 s each on 16 vCPUs (AMD EPYC).", "r²SCAN relaxation of the stack in our DFT code, 10 runs (269 atoms): 243 to 863 s each on 16 vCPUs (AMD EPYC, Intel Xeon)."]}